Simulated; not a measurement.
{"series": "CH2C(O)O* → CHC(O)O* + H*, on the clean faces of conductors", "what_changes": "the face", "about": "These values are gathered from the members' own records, and the series may have further members that aren't given here. A pair of members is compared in the methods that have both. The methods disagree on it if two put it in opposite orders, each by more than any stated margin, and it's otherwise too close to tell if one is within that margin. Signs are counted likewise. A percentage is null where the mean size is within the margin. Agreement between methods doesn't show that they're right.", "quantities": [{"quantity": "the reaction's energy, in eV", "methods_and_checks": ["Plane-wave PAW DFT. rev-vdW-DF2 made the structures and vibrations, from starts that learned potentials proposed, and r²SCAN+rVV10, optB88-vdW and RPBE are single points on those structures. optB88-vdW is close kin to rev-vdW-DF2, so their agreement shows little, and RPBE has no dispersion, so it binds large fragments too weakly. A star marks what is adsorbed. Each fragment is alone in its cell on a clean face, where a film that grows is crowded and rough. Energies are electronic, with no zero-point energy unless they say so. Against 9 binding energies of H, O and small molecules on Ru, Rh and Ir, derived from measurements, the mean absolute error was 0.33 eV (29% of the mean size) in rev-vdW-DF2, 0.49 (43%) in r²SCAN+rVV10, 0.33 (29%) in optB88-vdW and 0.29 (25%) in RPBE. In rev-vdW-DF2, all of them were too strong. RPBE's error is mostly that of NH₃ and two alkanes, which it binds too weakly or not at all. In rev-vdW-DF2, 7 differences between them of over 0.2 eV (0.61 on average) were 25% off, and 100% had the right sign. So rev-vdW-DF2 missed our pass mark (0.2 eV and 25%, with differences under 50% off and 85% right in sign). Trends between faces are barely tested. No measured case had a halogen, a precursor or a large ligand, or was on Mo or a compound."], "members": [{"member": "Ir(100)", "rev-vdW-DF2": -0.22, "r²SCAN+rVV10": -0.23, "optB88-vdW": -0.17, "RPBE": -0.34}, {"member": "Ir(111)", "rev-vdW-DF2": 0.13, "r²SCAN+rVV10": 0.24, "optB88-vdW": 0.16, "RPBE": -0.07}, {"member": "Ir(211)", "rev-vdW-DF2": -0.14, "r²SCAN+rVV10": -0.29, "optB88-vdW": -0.01, "RPBE": -0.01}, {"member": "Mo(110)", "rev-vdW-DF2": 0.02, "r²SCAN+rVV10": 0.03, "optB88-vdW": 0.09, "RPBE": -0.13}, {"member": "Mo(321)", "rev-vdW-DF2": -0.43, "r²SCAN+rVV10": -0.49, "optB88-vdW": -0.43, "RPBE": -0.43}, {"member": "Pt(111)", "rev-vdW-DF2": -0.05, "r²SCAN+rVV10": 0.01, "optB88-vdW": 0.04, "RPBE": -0.21}, {"member": "Rh(100)", "rev-vdW-DF2": 0.18, "r²SCAN+rVV10": 0.21, "optB88-vdW": 0.22, "RPBE": 0.07}, {"member": "Rh(111)", "rev-vdW-DF2": 0.26, "r²SCAN+rVV10": 0.34, "optB88-vdW": 0.34, "RPBE": 0.11}, {"member": "Rh(211)", "rev-vdW-DF2": 0.05, "r²SCAN+rVV10": -0.05, "optB88-vdW": 0.15, "RPBE": 0.2}, {"member": "Ru(10-11)", "rev-vdW-DF2": 0.08, "r²SCAN+rVV10": 0.12, "optB88-vdW": 0.1, "RPBE": -0.09}, {"member": "Ru(10-15)", "rev-vdW-DF2": -0.04, "r²SCAN+rVV10": -0.15, "optB88-vdW": 0.07, "RPBE": 0.32}], "agreement": {"margin": 0.05, "all methods but RPBE": {"on_each_member's_sign": {"agree": 6, "disagree": 1, "too_close_to_tell": 4}, "on_each_pair's_order": {"agree": 42, "disagree": 3, "too_close_to_tell": 10}}, "all methods": {"on_each_member's_sign": {"agree": 4, "disagree": 4, "too_close_to_tell": 3}, "on_each_pair's_order": {"agree": 32, "disagree": 18, "too_close_to_tell": 5}}, "r²SCAN+rVV10 against rev-vdW-DF2": {"on_each_member's_sign": {"agree": 7, "disagree": 0, "too_close_to_tell": 4}, "on_each_pair's_order": {"agree": 47, "disagree": 2, "too_close_to_tell": 6}, "mean_difference": -0.00909, "mean_absolute_difference_as_percent_of_the_mean_size": 47.5, "mean_absolute_difference_in_changes_between_members_as_percent_of_their_mean_size": 44.8}, "optB88-vdW against rev-vdW-DF2": {"on_each_member's_sign": {"agree": 6, "disagree": 0, "too_close_to_tell": 5}, "on_each_pair's_order": {"agree": 44, "disagree": 0, "too_close_to_tell": 11}, "mean_difference": 0.0655, "mean_absolute_difference_as_percent_of_the_mean_size": 45.0, "mean_absolute_difference_in_changes_between_members_as_percent_of_their_mean_size": 21.7}, "RPBE against rev-vdW-DF2": {"on_each_member's_sign": {"agree": 4, "disagree": 2, "too_close_to_tell": 5}, "on_each_pair's_order": {"agree": 35, "disagree": 13, "too_close_to_tell": 7}, "mean_difference": -0.0382, "mean_absolute_difference_as_percent_of_the_mean_size": 106.2, "mean_absolute_difference_in_changes_between_members_as_percent_of_their_mean_size": 85.2}}}, {"quantity": "the barrier, as the rise from the reactants to the highest of them, the top and the products, in eV", "methods_and_checks": ["Plane-wave PAW DFT. rev-vdW-DF2 made the structures and vibrations, from starts that learned potentials proposed, and r²SCAN+rVV10, optB88-vdW and RPBE are single points on those structures. optB88-vdW is close kin to rev-vdW-DF2, so their agreement shows little, and RPBE has no dispersion, so it binds large fragments too weakly. A star marks what is adsorbed. Each fragment is alone in its cell on a clean face, where a film that grows is crowded and rough. Energies are electronic, with no zero-point energy unless they say so. Against 15 barriers of small molecules on Ru, Rh, Ir and NiAl, derived from measurements (three are those of functionals that match molecular beams, one of them RPBE), the mean absolute error was 0.41 eV (46% of the mean size) in rev-vdW-DF2, 0.50 (55%) in r²SCAN+rVV10, 0.35 (39%) in optB88-vdW and 0.16 (18%) in RPBE. On average rev-vdW-DF2 put the 7 from the gas 0.56 eV (77%) too low, the 5 splittings on the surface 0.29 eV (31%) too low and the 3 recombinations 0.28 eV (22%) too high. In rev-vdW-DF2, 29 differences between them of over 0.2 eV (0.87 on average) were 58% off, and 86% had the right sign. So rev-vdW-DF2 missed our pass mark (0.2 eV and 25%, with differences under 50% off and 85% right in sign). RPBE met it. Trends between faces are barely tested. No measured case had a halogen, a precursor or a large ligand, or was on Mo or a silicide."], "members": [{"member": "Ir(100)", "rev-vdW-DF2": 0.53, "r²SCAN+rVV10": 0.57, "optB88-vdW": 0.58, "RPBE": 0.39}, {"member": "Ir(111)", "rev-vdW-DF2": 0.65, "r²SCAN+rVV10": 0.77, "optB88-vdW": 0.71, "RPBE": 0.45}, {"member": "Ir(211)", "rev-vdW-DF2": 0.68, "r²SCAN+rVV10": 0.74, "optB88-vdW": 0.76, "RPBE": 0.35}, {"member": "Mo(110)", "rev-vdW-DF2": 1.12, "r²SCAN+rVV10": 1.2, "optB88-vdW": 1.2, "RPBE": 0.99}, {"member": "Mo(321)", "rev-vdW-DF2": 0.58, "r²SCAN+rVV10": 0.62, "optB88-vdW": 0.61, "RPBE": 0.62}, {"member": "Pt(111)", "rev-vdW-DF2": 0.61, "r²SCAN+rVV10": 0.72, "optB88-vdW": 0.69, "RPBE": 0.44}, {"member": "Rh(100)", "rev-vdW-DF2": 0.77, "r²SCAN+rVV10": 0.85, "optB88-vdW": 0.83, "RPBE": 0.65}, {"member": "Rh(111)", "rev-vdW-DF2": 0.81, "r²SCAN+rVV10": 0.92, "optB88-vdW": 0.88, "RPBE": 0.65}, {"member": "Rh(211)", "rev-vdW-DF2": 0.75, "r²SCAN+rVV10": 0.72, "optB88-vdW": 0.86, "RPBE": 0.91}, {"member": "Ru(10-11)", "rev-vdW-DF2": 0.72, "r²SCAN+rVV10": 0.81, "optB88-vdW": 0.75, "RPBE": 0.54}, {"member": "Ru(10-15)", "rev-vdW-DF2": 0.63, "r²SCAN+rVV10": 0.55, "optB88-vdW": 0.75, "RPBE": 0.99}], "agreement": {"margin": 0.05, "all methods but RPBE": {"on_each_member's_sign": {"agree": 11, "disagree": 0}, "on_each_pair's_order": {"agree": 34, "disagree": 3, "too_close_to_tell": 18}}, "all methods": {"on_each_member's_sign": {"agree": 11, "disagree": 0}, "on_each_pair's_order": {"agree": 23, "disagree": 16, "too_close_to_tell": 16}}, "r²SCAN+rVV10 against rev-vdW-DF2": {"on_each_member's_sign": {"agree": 11, "disagree": 0}, "on_each_pair's_order": {"agree": 36, "disagree": 0, "too_close_to_tell": 19}, "mean_difference": 0.0564, "mean_absolute_difference_as_percent_of_the_mean_size": 10.7, "mean_absolute_difference_in_changes_between_members_as_percent_of_their_mean_size": 40.6}, "optB88-vdW against rev-vdW-DF2": {"on_each_member's_sign": {"agree": 11, "disagree": 0}, "on_each_pair's_order": {"agree": 39, "disagree": 0, "too_close_to_tell": 16}, "mean_difference": 0.07, "mean_absolute_difference_as_percent_of_the_mean_size": 9.8, "mean_absolute_difference_in_changes_between_members_as_percent_of_their_mean_size": 19.7}, "RPBE against rev-vdW-DF2": {"on_each_member's_sign": {"agree": 11, "disagree": 0}, "on_each_pair's_order": {"agree": 28, "disagree": 9, "too_close_to_tell": 18}, "mean_difference": -0.0791, "mean_absolute_difference_as_percent_of_the_mean_size": 25.4, "mean_absolute_difference_in_changes_between_members_as_percent_of_their_mean_size": 121.9}}}]}